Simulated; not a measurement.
{"formula": "MoRh", "space_group": "Pmma", "property": "optical response and colour of a metal", "method": {"name": "r²SCAN", "program": "dft", "known_error": "In our tests on 21 metals, its reflectance near 633 nm missed the measured one by 4 percentage points in the median, but by 19 to 28 in copper, TiN and AuAl₂, and in an earlier test by 38 in VN."}, "notes": ["The spectrum is that of independent particles, without local fields or spin–orbit coupling. The free electrons' damping isn't calculated, but taken as 0.1 eV. The transitions between bands are smeared by 0.1 eV, and their lifetimes, which would smooth peaks and dips, are left out.", "A reflectance is a flat surface's at normal incidence, and the colour is that of its mirror reflection in daylight. They and ε are means over polarisations. The film is free-standing and has that mean ε, and the sunlight is AM1.5G. The sphere is far smaller than the wavelength, and a value for a range is a mean over photon energy. The dip is the lowest clear local minimum from 390 to 750 nm, and its place is only rough.", "The lowest plasmon is taken as the first energy at which ε₁ rises through zero with an ε₂ under 2, or under 5 if that zero is sharp. The strongest peak of energy loss can lie far higher. Over 8 eV ε₁ often grazes zero, so the plasmon can be many eV wide, and another zero could have counted. Its energy hasn't been tested against measurement."], "structure": {"cell": {"a": 4.406, "b": 2.734, "c": 4.807}, "sites": [["Mo", "2e", 0.25, 0, 0.1709], ["Rh", "2f", 0.25, 0.5, 0.6738]], "relaxed_in": "r²SCAN", "starting_structure": "a calculated one from the Materials Project"}, "values": {"unscreened_plasma_energy_of_free_electrons_eV": 7.02, "least_unscreened_plasma_energy_over_polarisations_eV": 6.56, "polarisation_of_plasmon_and_onset": "along b", "lowest_plasmon_eV": 10.67, "interband_onset_eV": null, "reflectance_percent": {"450 nm": 65, "550 nm": 62, "633 nm": 60, "650 nm": 59}, "permittivity_at_633_nm": {"ε1": 11, "ε2": 36}, "dip_in_reflectance": {"wavelength_nm": 690, "reflectance_percent": 58}, "interband_ε2": {"0.5 eV": 36, "0.75 eV": 33, "1 eV": 31, "1.25 eV": 34, "1.5 eV": 37, "2 eV": 37, "3 eV": 30, "5 eV": 11}, "colour_CIELAB": {"L*": 83, "a*": -1, "b*": -2, "C*": 2}, "sunlight_absorbed_by_an_opaque_piece_percent": 35, "daylight_through_a_10_nm_film_percent": 10, "width_of_hyperbolic_range_eV": 0.0, "absorption_of_a_small_sphere_in_water_um2_per_um3": {"400 to 700 nm": 6.8, "700 to 1350 nm": 3.9}, "mean_interband_ε2_from_800_to_2500_nm": 33}, "ground_state": {"method": "r²SCAN", "program": "dft", "energy_above_hull_meV_per_atom": 0, "magnetic_order": "none"}, "notes_on_the_results": {"notes": ["The free electrons' plasma energy is 7.02 eV (6.8 along a, 7.7 along b and 6.6 along c). The plasmon is given for light polarised along b, where the crystal conducts best. That polarisation's ε₁ first rises through zero at 1.13 eV, but with an ε₂ of 35 that is too damped to count as a plasmon. The lowest zero that is sharp, or has little loss, is the plasmon at 10.67 eV.", "Up to 8 eV, the mean ε₂ of the transitions between bands has a local peak of 40 at 2.4 eV. For light polarised along b, the ε₂ of the transitions between bands is already over 1 at 0.3 eV, the lowest energy that is looked at, so no onset is given. A clear window, in which it stays under 1 just above the plasmon, is looked for only where the plasmon lies under 5 eV.", "At 633 nm, by axis, ε is 13 + 43i along a, −2.1 + 40i along b and 20 + 26i along c. Depending on the polarisation, it reflects 62% along a, 65% along b and 54% along c, a contrast of 11 points.", "The absorption of a small sphere of it in water has no strong, clear peak between 0.5 and 5 eV, but rises to 37 μm² per μm³ by 5 eV. The sphere's plasmon needs ε₁ near −3.5 and a small ε₂.", "From 2.29 eV to 3.27 eV, ε₁ is negative for one polarisation and positive for another, and that is the widest of several such stretches. But to count as hyperbolic it has to be larger in size than ε₂ in both, and no such range is 0.05 eV wide. Within that stretch it comes nearest at 3.04 eV, where ε is −10 + 30i along a, −3.1 + 28i along b and 6.9 + 35i along c."]}, "run_times": {"this_property": ["r²SCAN single point with independent-particle optics (4 atoms, 1,008 k-points, 39 empty bands): 22 min on 4 vCPUs (Intel Xeon)."]}}